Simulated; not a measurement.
{"formula": "SrBiAlS4", "space_group": "P2_1/m", "property": "refractive index and optical absorption", "method": {"name": "r²SCAN with spin–orbit coupling, by independent particles, with the shift that would give HSE06's gap without the coupling, and without excitons, local fields or phonons", "program": "dft", "known_error": "In our tests it missed 15 measured gaps of compounds of Tl, Pb or Bi by 0.4 eV on average, mostly too low, and eight refractive indices were 4% too high."}, "notes": ["Each transition is smeared by 0.1 eV, which limits how well an onset is placed.", "The remaining notes are on the crystal's structure and ground state.", "Without spin–orbit coupling, the gap in r²SCAN+rVV10 of a compound of Pb, Bi or Po can be far wider than the real one, as it is in PbTe and Bi₂Te₃.", "With spin–orbit coupling a gap in r²SCAN+rVV10 is usually too narrow, so it needn't be nearer the real one than the gap without."], "values": {"refractive_index_at_long_wavelengths": 2.67, "electronic_permittivity": 7.15, "refractive_index_at_589_nm": 3.11, "refractive_index_at_589_nm_by_polarisation": {"along b": 3.06, "at 40° from a": 3.13, "at 22° from c": 3.15}, "birefringence_at_long_wavelengths": 0.165, "birefringence_at_589_nm": 0.094, "abbe_number": null, "onset_of_direct_absorption_at_1_per_μm_eV": 2.29, "onset_above_band_gap_eV": 0.08, "onset_of_direct_absorption_at_10_per_μm_eV": 2.46, "direct_absorption_at_589_nm_per_μm": 0, "efficiency_of_an_ideal_solar_cell_0.5_μm_thick_by_direct_absorption_percent": 15.9}, "structure": {"cell": {"a": 6.597, "b": 6.722, "c": 8.035, "beta": 107.67}, "sites": [["Sr", "2e", 0.2431, 0.25, 0.4406], ["Bi", "2e", 0.2717, 0.25, 0.9574], ["Al", "2e", 0.7336, 0.25, 0.8114], ["S", "2e", 0.9396, 0.25, 0.0887], ["S", "2e", 0.9374, 0.25, 0.6372], ["S", "4f", 0.495, 0.0043, 0.2421]], "relaxed_in": "r²SCAN+rVV10", "starting_structure": "a calculated one from the Alexandria database"}, "ground_state": {"method": "r²SCAN+rVV10", "program": "dft", "energy_above_hull_meV_per_atom": 71, "magnetic_order": "none"}, "notes_on_the_results": {"notes": ["Every transition is moved up by 0.39 eV, which without the coupling would make the least direct gap 2.70 eV, as in HSE06. The coupling narrows r²SCAN's least direct gap by 0.42 eV, to 1.90 eV, which the shift makes 2.29 eV. It narrows r²SCAN's band gap by 0.40 eV, and the same change turns the 2.61 eV in HSE06 into 2.21 eV.", "All polarisations reach 1 per μm together, at 2.29 eV.", "Up to 9 eV, the mean ε₂, smoothed by 0.1 eV, has peaks of 6.4 at 3.4 eV and 8.6 at 5.0 eV.", "The mean index rises by 0.5393 from 656 to 486 nm, for an Abbe number of 3.9, which doesn't count, since the crystal absorbs at or near those wavelengths.", "Sunlight (AM1.5G) offers 10.4 mA/cm² above the band gap of 2.21 eV, of which a film 500 nm thick on a mirror, with no reflection at its front, absorbs 9.1 by direct transitions. With only the radiative loss of a perfect absorber with that gap, a film's efficiency would be 15.9%.", "Without the coupling, by the same functional and shift, absorption would reach 1 per μm at 2.74 eV, which is 0.13 eV above its band gap of 2.61 eV; the spread between polarisations would be 0.27 eV; the index at 589 nm would be 2.83; a film's efficiency would be 7.6%."]}, "run_times": {"this_property": ["r²SCAN single point (14 atoms, 30 k-points): 7 s on 4 vCPUs (AMD EPYC).", "r²SCAN single point (14 atoms, 120 k-points): 6 s on 16 vCPUs (AMD EPYC).", "r²SCAN single point with band energies, 3 runs (14 atoms, 30 k-points): from 7 s (bands at 45 k-points) to 12 s (bands at 43 k-points) on 16 vCPUs (AMD EPYC), summing to 30 s.", "HSE06 single point with band energies (14 atoms, 30 k-points, bands at 10 k-points): 19 s on 16 vCPUs (AMD EPYC).", "r²SCAN+SOC single point with band energies (14 atoms, 30 k-points, with a search for the band edges over many further k-points): 12 s on 16 vCPUs (AMD EPYC).", "r²SCAN+SOC single point with independent-particle optics (14 atoms, 36 k-points, 972-point k-mesh for the optics, 250 bands): 8.3 min on 16 vCPUs (AMD EPYC).", "r²SCAN single point with independent-particle optics (14 atoms, 36 k-points, 972-point k-mesh for the optics, 125 bands): 56 s on 16 vCPUs (AMD EPYC).", "r²SCAN single point with independent-particle optics (14 atoms, 60 k-points, 125 bands, k·p interpolation between the k-points): 63 s on 4 vCPUs (AMD EPYC).", "Together these used 2.8 vCPU-hours."]}}